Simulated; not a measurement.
{"formula": "AgAsSeO6", "space_group": "P312", "property": "Seebeck coefficient against doping and temperature", "of": {"carriers": "holes"}, "method": {"name": "Boltzmann equation at a constant relaxation time, on HSE06's bands with spin–orbit coupling, as our own script fitted them to its levels and r²SCAN's", "program": "The DFT code and BoltzTraP2 26.3.1", "known_error": "In our tests on 16 doped crystals with gaps under 1 eV in r²SCAN, it missed 66 measured coefficients by 20 μV/K in the median, and nine in ten by under 70."}, "notes": ["BoltzTraP2 interpolated the bands from 223 k-points that symmetry leaves distinct, and misses further points near the edges by about 1 meV.", "Each mass is that of one parabolic band with as many holes and the same conductivity or Seebeck coefficient.", "The values without an axis are for grains of all orientations side by side.", "While one sign of carrier conducts, the coefficient depends on how the relaxation time changes with energy, and not on its length. The second set of values has scattering in proportion to the density of states, which in doped crystals missed measurements by more, nearly always falling short, and sometimes had the wrong sign.", "Doping only moves the Fermi level in the static crystal's bands, which is crude at 10²¹ per cm³. Phonon drag and polarons are left out, and whether the crystal can be so doped or so heated isn't calculated.", "The remaining notes are on the crystal's structure and ground state.", "r²SCAN puts Cu's and Ag's filled d levels too high, so such a compound's gap is typically 0.8 to 1.5 eV too narrow, and can close."], "caution": "Some of these results are doubtful; see the notes after them.", "values": {"net_doping_per_cm3": [1e+18, 1e+19, 1e+20, 1e+21], "seebeck_coefficient_microvolt_per_K": {"300 K": [743, 544, 348, 160], "600 K": [812, 614, 415, 219], "900 K": [844, 645, 447, 249]}, "seebeck_coefficient_with_scattering_by_density_of_states_microvolt_per_K": {"300 K": [653, 456, 270, 124], "600 K": [772, 574, 378, 192], "900 K": [820, 622, 424, 229]}, "seebeck_coefficient_by_axis_microvolt_per_K": {"a": {"300 K": [740, 542, 345, 157], "600 K": [809, 611, 412, 216], "900 K": [841, 642, 444, 246]}, "c": {"300 K": [745, 547, 350, 162], "600 K": [815, 616, 418, 221], "900 K": [847, 648, 450, 252]}}, "conductivity_over_relaxation_time_1e18_per_ohm_m_s": {"300 K": [0.019, 0.19, 1.9, 18], "600 K": [0.017, 0.17, 1.7, 16], "900 K": [0.015, 0.15, 1.5, 14]}, "conductivity_over_relaxation_time_by_axis_1e18_per_ohm_m_s": {"a": {"300 K": [0.014, 0.14, 1.4, 14], "600 K": [0.013, 0.13, 1.3, 12], "900 K": [0.011, 0.11, 1.1, 11]}, "c": {"300 K": [0.027, 0.27, 2.7, 27], "600 K": [0.025, 0.25, 2.5, 24], "900 K": [0.022, 0.22, 2.2, 22]}}, "fermi_level_below_the_valence_band_top_eV": {"300 K": [-0.14, -0.08, -0.02, 0.05], "600 K": [-0.36, -0.24, -0.12, 0.01], "900 K": [-0.59, -0.41, -0.23, -0.04]}, "conductivity_mass_in_electron_masses": {"300 K": [1.5, 1.5, 1.5, 1.5], "600 K": [1.7, 1.7, 1.7, 1.7], "900 K": [1.9, 1.9, 1.9, 2.0]}, "seebeck_mass_in_electron_masses": {"300 K": [6.9, 6.9, 6.9, 6.7], "600 K": [5.9, 5.9, 5.9, 5.6], "900 K": [5.0, 5.0, 5.0, 4.8]}, "highest_power_factor_over_relaxation_time_1e10_W_per_m_K2_s": {"300 K": 46, "600 K": 77, "900 K": 88}, "doping_at_that_power_factor_per_cm3": {"300 K": 1e+21, "600 K": 1e+21, "900 K": 1e+21}, "seebeck_coefficient_at_that_power_factor_microvolt_per_K": {"300 K": 160, "600 K": 219, "900 K": 249}, "gap_of_these_bands_eV": 1.97}, "structure": {"cell": {"a": 4.823, "c": 5.36}, "sites": [["Ag", "1a", 0, 0, 0], ["As", "1d", "1/3", "2/3", 0.5], ["Se", "1f", "2/3", "1/3", 0.5], ["O", "6l", 0.38, 0.0044, 0.3081]], "relaxed_in": "r²SCAN", "starting_structure": "a calculated one from the Alexandria database"}, "ground_state": {"method": "r²SCAN", "program": "dft", "energy_above_hull_meV_per_atom": 42, "magnetic_order": "none"}, "notes_on_the_results": {"notes": ["The bands are r²SCAN's, corrected by a fit to HSE06's own levels at 45 k-points. Near the edges the fit misses a point that is left out of it by about 6 meV, on average.", "The bands have a gap of 1.97 eV, against a gap of 0.70 eV in r²SCAN with spin–orbit coupling.", "Within 0.3 eV of their top, the valence bands have maxima at A (one valley), at A (one valley, 0.04 eV lower) and at a point near k = (0.33, 0.33, 0.14) (2 valleys, 0.08 eV lower). Here k is in the reciprocal axes of the conventional cell. Valleys with a barrier of under 15 meV between them count as one.", "The highest power factor is sought among the dopings of 10¹⁷ to 10²¹ per cm³ that give the coefficient the carriers' own sign, and leave the Fermi level within 0.5 eV of the gap. At 300, 600 and 900 K it is still rising at one of those limits."]}, "run_times": {"this_property": ["r²SCAN+SOC single point with band energies, 6 runs (9 atoms, 6×6×6 k-mesh): from 7 s (bands at 15 k-points) to 16 s (bands at 97 k-points) on 16 vCPUs (AMD EPYC), summing to 60 s.", "Gaussian-process model of a hybrid's correction to the bands, 3 runs: 2 s each on 4 vCPUs (AMD EPYC), summing to 6 s.", "HSE06+SOC single point with band energies, 2 runs (9 atoms, 48 k-points, light settings): 2.5 min (bands at 16 k-points) and 2.8 min (bands at 20 k-points) on 16 vCPUs (Intel Xeon).", "BoltzTraP2, band interpolation and Boltzmann transport (9 atoms, 8 bands, 223 irreducible k-points): 9 s on 4 vCPUs (AMD EPYC).", "BoltzTraP2, band interpolation and search for valleys (9 atoms, 8 bands, 223 irreducible k-points): 5 s on 4 vCPUs (AMD EPYC).", "Together these used 1.7 vCPU-hours."]}}